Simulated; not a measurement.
{"formula": "Zr2WO4(PO4)2", "space_group": "Pbcn", "property": "point defect", "of": {"defect": "interstitial W"}, "method": {"name": "HSE06 supercell at one k-point, with the atoms held where r²SCAN left them after a search in PBEsol, and corrected for its size", "program": "VASP 6.6.1, with our DFT code for the band gap and the permittivities, and pydefect 0.10.1 for the correction"}, "notes": ["Charges from +6 to 0 were calculated, in a supercell of 68 atoms whose images lie 9.2 Å apart. There, at one mean-value k-point, away from Γ, VASP relaxed 24 defect structures with PBEsol, and then, with r²SCAN, the best at each charge that the defect held. A relaxation stops, often at its first step in the second functional, once it is predicted to gain under 4 meV more in the first or 8 meV in the second, and that gain is counted. One that runs out of steps may have up to 50 meV left. The size correction (after Kumagai and Oba) uses a static permittivity of 8.0 to 9.4 by axis.", "Each charge's spin was chosen at a k-point that splits degenerate levels, and in PBEsol unless another came close there, so a higher one may be the true one. Only its likeliest places were calculated, so a lower one may have been missed. Only the nearest neighbours are listed, so longer bonds may be left out.", "The remaining notes are on the crystal's structure and ground state.", "In a wide-gap oxide of Ti, V, Nb, Ta, Mo or W, the gap in r²SCAN is typically 0 to 15% below the measured edge of absorption, by our tests."], "caution": "Some of these results are doubtful; see the notes after them.", "structure": {"cell": {"a": 12.385, "b": 9.23, "c": 9.407}, "sites": [["Zr", "8d", 0.1307, 0.226, 0.0479], ["W", "4c", 0, 0.5384, 0.25], ["P", "8d", 0.1433, 0.1169, 0.3947], ["O", "8d", 0.0279, 0.1698, 0.4168], ["O", "8d", 0.0701, 0.3503, 0.8727], ["O", "8d", 0.0939, 0.4263, 0.1602], ["O", "8d", 0.1517, 0.0449, 0.9289], ["O", "8d", 0.1764, 0.1412, 0.239], ["O", "8d", 0.2192, 0.2008, 0.4935]], "relaxed_in": "r²SCAN", "starting_structure": "a calculated one from the Materials Project"}, "values": {"host_band_gap_eV": 5.28, "stable_charges": [6, 5, 4, 3, 2, 1, 0], "further_charges_may_be_stable": true, "transition_levels": [{"charges": "+6/+5", "above_valence_band_eV": 0.34, "below_conduction_band_eV": 4.94}, {"charges": "+5/+4", "above_valence_band_eV": 0.83, "below_conduction_band_eV": 4.44}, {"charges": "+4/+3", "above_valence_band_eV": 2.28, "below_conduction_band_eV": 2.99}, {"charges": "+3/+2", "above_valence_band_eV": 3.32, "below_conduction_band_eV": 1.96}, {"charges": "+2/+1", "above_valence_band_eV": 3.94, "below_conduction_band_eV": 1.34}, {"charges": "+1/0", "above_valence_band_eV": 5.09, "below_conduction_band_eV": 0.19}]}, "ground_state": {"method": "r²SCAN", "program": "our DFT code", "energy_above_hull_meV_per_atom": 5, "magnetic_order": "none"}, "notes_on_the_results": {"notes": ["VASP then ran HSE06 on seven of the defect's structures and on the perfect cell, with the atoms held. Those are the states that were stable in r²SCAN or might become so, with any other spin that lay lowest in PBEsol but that neither of the two could hold, and the hybrid hasn't tested any other charge. The valence-band top is the perfect cell's highest level, moved by r²SCAN's step from its k-point to the true top, and the gap of 5.3 eV is HSE06's by our DFT code. These values leave out spin–orbit coupling, which narrows the ground state's gap by 0.02 eV.", "As the Fermi level rises through the gap, the defect's charge goes from +6 to +5, then +4, then +3, then +2, then +1, then 0. (+6/+5) lies 0.34 eV above the valence-band top and 4.94 eV below the conduction-band bottom. (+5/+4) lies 0.83 eV above the valence-band top and 4.44 eV below the conduction-band bottom. (+4/+3) lies 2.28 eV above the valence-band top and 2.99 eV below the conduction-band bottom. (+3/+2) lies 3.32 eV above the valence-band top and 1.96 eV below the conduction-band bottom. (+2/+1) lies 3.94 eV above the valence-band top and 1.34 eV below the conduction-band bottom. (+1/0) lies 5.09 eV above the valence-band top and 0.19 eV below the conduction-band bottom. No negative state was found to be stable in the gap.", "Counting from the valence-band top, the study from r²SCAN's energies, in the same gap, has (+6/+5) at 0.59 eV; (+5/+4) at 1.04 eV; (+4/+3) at 2.40 eV; (+3/+2) at 3.25 eV; (+2/+1) at 3.86 eV; (+1/0) at 5.03 eV.", "At a charge of +4, with two unpaired electrons and 94% of the atoms' spin on one W, it has 7 O at 2.07 to 2.22 Å. At a charge of +3, with three unpaired electrons and 94% of the atoms' spin on one W, it has 6 O at 2.12 to 2.22 Å. At a charge of +5, with one unpaired electron and 89% of the atoms' spin on one W, it has 7 O at 2.02 to 2.14 Å, and 3 O atoms have moved 0.6 to 0.8 Å towards it. At a charge of +2, with two unpaired electrons and 88% of the atoms' spin on one W, it has 5 O at 2.07 to 2.19 Å. At a charge of +6, it has 7 O at 1.89 to 2.09 Å, and 3 O atoms have moved 0.9 to 1.1 Å towards it.", "Where W has a partly filled d or f shell, its levels are less sure, since its structures and spins come from semilocal functionals, and a hybrid too can misplace such a shell. No run was made at a negative charge, since the search stops where PBEsol shows no level of the defect's own for more electrons, so such a state isn't ruled out. At a charge of +6 the correction for the cell's size is 6.8 eV. It takes the charge as a point, and hasn't been tested here at so high a charge, so what rests on that state is less sure than usual.", "In the study in r²SCAN, the last hole at a charge of +6 is bound hardly more deeply, if at all, than one that traps itself in the perfect crystal, which gains 0.88 eV with its self-interaction avoided. So it may belong or pass to the host, and that charge may not be stable. In such a compound of W, HSE06's gap may be too wide as well as too narrow, and the levels' depths err with it."], "on_the_method": {"known_error": "This sort of defect wasn't checked systematically, but donors' levels deeper than 0.1 eV were 0.3 eV from measured ones on average, and anion vacancies' 0.5 eV."}}, "run_times": {"this_property": ["Our DFT code, HSE06 single point with band energies (68 atoms, 4 k-points, bands at 3 k-points): 6.5 min on 32 vCPUs (AMD EPYC).", "Our DFT code, r²SCAN single point with band energies (68 atoms, 24 k-points, bands at 4 k-points): 24 s on 16 vCPUs (AMD EPYC).", "Our DFT code, r²SCAN DFPT Γ-point phonons, permittivity and Born charges with their ground state (68 atoms, 8 k-points, further k-points of its own for the field's response): 4.9 min on 16 vCPUs (AMD EPYC).", "pydefect, finite-size charge corrections, 32 runs: 2 to 4 s each on 4 vCPUs, summing to 80 s.", "Its runs, timed or not, include those on the perfect crystal, and the semilocal search for the defect's structures."]}}